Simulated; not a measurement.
{"formula": "YZr5In6", "space_group": "Immm", "property": "magnetic moments under pressure", "method": {"name": "r²SCAN, from cells of slightly less and more volume with the shape and atoms relaxed, at 0 K", "program": "dft", "known_error": "In our tests of r²SCAN on three strongly magnetic metals, the net moment's fall with pressure was within 12% of the measured one in two of them, but three times too small in YFe₂, and in 29 crystals whose d ln m/d ln V was 1 or more, another meta-GGA found no magnetic order in half, and typically differed by a factor of two in the rest."}, "caution": "The crystal's structure or ground state is in some doubt; see the notes after the results.", "values": {"log_moment_slope_with_log_volume": 5.67, "hydrostatic_bulk_modulus_GPa": 91.0}, "structure": {"cell": {"a": 4.51, "b": 8.899, "c": 13.506}, "sites": [["Y", "2a", 0, 0, 0], ["Zr", "2d", 0.5, 0, 0.5], ["Zr", "4i", 0, 0, 0.3342], ["Zr", "4j", 0.5, 0, 0.1722], ["In", "4h", 0, 0.2465, 0.5], ["In", "8l", 0, 0.2517, 0.168]], "relaxed_in": "r²SCAN", "starting_structure": "a calculated one from the Alexandria database"}, "ground_state": {"method": "r²SCAN", "program": "dft", "energy_above_hull_meV_per_atom": 32, "magnetic_order": "ferromagnetic", "kind_of_order_is_decided_in_this_method": false}, "notes_on_the_results": {"notes": ["With 2% less and more volume (steps of 0.02 in ln V), and the shape and atoms relaxed, in the same magnetic order, the pressure changes by +1.90 and −1.74 GPa, which is a bulk modulus of 91.0 GPa. Each 1% of volume changes a by 0.32%, b by 0.36% and c by 0.32%.", "The integral of the spin density's size, which is 0.11 μB per atom, changes by −10.47% when squeezed and by +12.22% when stretched, so d ln m/d ln V is 5.67. The net moment changes by −0.083 and +0.099 μB per formula unit.", "The remaining notes are on the crystal's structure and ground state.", "The magnetic order is undecided, since the lowest states are too close to rank with confidence. DFT often gives a metal weak moments that the real one lacks, so this one's may not be real."]}, "run_times": {"this_property": ["r²SCAN relaxation in a fixed cell, 6 runs (12 atoms, 324 k-points, spin-polarised): from 41 s to 74 s (both of those: 3 steps) on 16 vCPUs (Intel Xeon), summing to 4.9 min."]}}